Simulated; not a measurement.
{"formula": "TlPbAlF6", "space_group": "Imma", "property": "orbital make-up of the electronic states", "method": {"name": "r²SCAN, with Löwdin's projections of the states", "program": "our DFT code", "known_error": "In our tests on 61 crystals, our DFT code and VASP agreed within 0.05 eV on a centre and 1 point on a share nine times in ten, but another choice of orbitals often changes a share by 10 to 60% of itself, and typically moves a centre by 0.1 eV, or by 0.3 for an early metal's d and 0.7 for a metal's p."}, "notes": ["Our DFT code projects the states on free atoms' orbitals, made orthogonal by Löwdin's method, and our own script averages over energy, so counts and shares are approximate.", "A shell's centre is the mean energy of the middle 80% of its filled states, over all its element's atoms, and its marks are the means around their 10% and 90% points. Its count includes its share of the bonds, so a formally empty shell has one too.", "What a shell has below the lowest energy that is counted, as in the 2s bands of N, O and F, is left out, so its count can be short.", "Energies are from the valence-band top, and states are counted down to −12 eV, or −17 for Tl 6s and Pb 6s. A shell may have gaps between its marks, so its centre is a mean and needn't be a level. Weight in a distant band can pull a mark far out, and the centre too.", "The shares of the highest filled and the lowest empty state are means over any states that are degenerate with them. Those within 0.3 eV can differ, since a flatter band nearby can outweigh that state.", "The rest of the states lies in shells that aren't named, such as most elements' outer s, or in no orbital, as between the atoms.", "These states are calculated without spin–orbit coupling, which would split Pb 6p and Tl 6p.", "The remaining notes are on the crystal's structure and ground state.", "Without spin–orbit coupling, the gap in r²SCAN of a halide of Tl or Pb is typically about 10% too narrow.", "With spin–orbit coupling a gap in r²SCAN is usually too narrow, so it needn't be nearer the real one than the gap without."], "values": {"filled_shells": {"Tl 6s": {"electrons_per_atom": 1.9, "centre_eV": -2.02, "lower_mark_eV": -4.3, "upper_mark_eV": -0.5}, "Tl 6p": {"electrons_per_atom": 0.3, "centre_eV": -3.06, "lower_mark_eV": -4.8, "upper_mark_eV": -1.6}, "Pb 6s": {"electrons_per_atom": 1.9, "centre_eV": -4.49, "lower_mark_eV": -6.8, "upper_mark_eV": -0.2}, "Pb 6p": {"electrons_per_atom": 0.7, "centre_eV": -3.59, "lower_mark_eV": -5.0, "upper_mark_eV": -2.3}, "Al 3p": {"electrons_per_atom": 0.5, "centre_eV": -4.85, "lower_mark_eV": -6.6, "upper_mark_eV": -3.1}, "F 2p": {"electrons_per_atom": 5.7, "centre_eV": -3.17, "lower_mark_eV": -5.5, "upper_mark_eV": -1.7}}, "shares_within_0.3_eV_of_the_valence_band_top_percent": {"F 2p": 62, "Pb 6s": 30, "Tl 6s": 6, "the rest": 1}, "shares_within_0.3_eV_of_the_conduction_band_bottom_percent": {"Pb 6p": 48, "Tl 6p": 34, "F 2p": 6, "Tl 6s": 1, "the rest": 10}, "shares_of_the_highest_filled_state_percent": {"F 2p": 65, "Pb 6s": 34, "Al 3p": 1, "the rest": 1}, "shares_of_the_lowest_empty_state_percent": {"Pb 6p": 60, "Tl 6p": 24, "F 2p": 3, "Tl 6s": 1, "the rest": 12}}, "structure": {"cell": {"a": 7.23, "b": 8.09, "c": 9.943}, "sites": [["Tl", "4e", 0, 0.25, 0.5916], ["Pb", "4a", 0, 0, 0], ["Al", "4c", 0.25, 0.25, 0.25], ["F", "4e", 0, 0.25, 0.2046], ["F", "4e", 0, 0.25, 0.869], ["F", "16j", 0.2144, 0.0942, 0.3749]], "relaxed_in": "r²SCAN", "starting_structure": "a calculated one from the Alexandria database"}, "ground_state": {"method": "r²SCAN", "program": "our DFT code", "energy_above_hull_meV_per_atom": 26, "magnetic_order": "none"}, "run_times": {"this_property": ["Our DFT code, r²SCAN single point with density of states (18 atoms, 5×5×5 k-mesh, 10×10×10 k-mesh for the density of states): 38 s on 16 vCPUs (Intel Xeon)."]}}